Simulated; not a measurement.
{"formula": "CaMg6In4", "space_group": "P-6m2", "property": "Bader charges", "method": {"name": "r²SCAN, with Bader's analysis of the density", "program": "our DFT code", "known_error": "In our tests on over 100 crystals, our DFT code's and VASP's mean charges of an element differed by 0.01 e in the median, and by about 0.3 e at most, in perchlorates, where our DFT code's match a calculation with all the electrons."}, "notes": ["Sites are numbered by element in the order of the structure's list, and are given only where an element's atoms differ by 0.05 e or more.", "A Bader charge is not an oxidation state: in a salt it's usually smaller, and in an alloy it also counts how the atoms share the space.", "Our own script averages the atoms' charges, and gives any maximum of the density on a bond between two like atoms of a non-metal or metalloid to those atoms.", "Electrons between the atoms, as in an electride, count as an atom's unless the density has a maximum there."], "structure": {"cell": {"a": 8.323, "c": 4.57}, "sites": [["Ca", "1a", 0, 0, 0], ["Mg", "3j", 0.5334, 0.4666, 0], ["Mg", "3k", 0.2064, 0.7936, 0.5], ["In", "1c", "1/3", "2/3", 0], ["In", "3k", 0.8044, 0.1956, 0.5]], "relaxed_in": "r²SCAN", "starting_structure": "a calculated one from the Alexandria database"}, "values": {"mean_charges_e": {"Ca": 1.4, "Mg": 1.38, "In": -2.42}, "charges_of_unlike_sites_e": {"Mg1": 1.42, "Mg2": 1.35, "In1": -3.32, "In2": -2.13}, "mean_basin_volumes_Å3": {"Ca": 18.6, "Mg": 9.0, "In": 50.4}}, "ground_state": {"method": "r²SCAN", "program": "our DFT code", "energy_above_hull_meV_per_atom": 54, "magnetic_order": "none"}, "run_times": {"this_property": ["Our DFT code, r²SCAN single point with Bader charges (11 atoms, 396 k-points): 38 s on 4 vCPUs (AMD EPYC)."]}}